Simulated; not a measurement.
{"formula": "AuIrBr4", "space_group": "C2/c", "property": "Mössbauer parameters", "of": {"nucleus": "193Ir"}, "method": {"name": "r²SCAN+rVV10", "program": "dft", "known_error": "These runs use's own PAW data, which differ from the ground state's."}, "notes": ["Spin–orbit coupling is left out, which can move the gradients at and beside Au and Ir. In our tests it moved some heavy elements' by next to nothing, and Bi's in Bi₂Se₃ by over half.", "The remaining notes are on the crystal's structure and ground state.", "In our tests on compounds of Rh, Ir, Pd, Pt or Au with oxygen or a halogen, the gap in r²SCAN+rVV10 was typically 30 to 50% narrower than HSE06's, which may itself be too wide."], "structure": {"cell": {"a": 6.741, "b": 17.51, "c": 6.353, "beta": 94.6}, "sites": [["Au", "4e", 0, 0.1581, 0.25], ["Ir", "4e", 0, 0.5523, 0.25], ["Br", "8f", 0.2081, 0.4527, 0.4434], ["Br", "8f", 0.203, 0.3452, 0.9356]], "relaxed_in": "r²SCAN+rVV10", "starting_structure": "a calculated one from the Alexandria database"}, "values": {"sites": {"Ir": {"isomer_shift_mm_per_s": -1.74, "quadrupole_splitting_mm_per_s": 0.81, "Vzz_1e21_V_per_m2": 5.28, "asymmetry": 0.01, "Vzz_axis": "at 19° to its shortest bond (to Br)"}}}, "ground_state": {"method": "r²SCAN+rVV10", "program": "dft", "energy_above_hull_meV_per_atom": 83, "magnetic_order": "none"}, "notes_on_the_results": {"notes": ["The parameters are for atoms at rest. Velocities are for the γ ray of 73 keV. The splitting has the sign of eQVzz, for the ground level's tabulated quadrupole moment Q of +751 mb (Stone, IAEA, INDC(NDS)-0833, 2021).", "By Löwdin's projections in the DFT code, Ir's d orbitals hold 7.82 electrons, and dxy + dx²−y² − (dxz + dyz)/2 − dz² is +0.03, with z along the axis of Vzz. These counts move charge from anions to cations, so they compare only between sites with like neighbours, and to about 0.03 electron. A positive imbalance makes Vzz more positive, but uneven p orbitals, which aren't counted, often outweigh it.", "The isomer shift is against Ir metal, from the density at the nucleus by a straight line that is fitted to the measured shifts of 7 sites. So few sites make the known error itself unsure, and five of them are complex ions, which we calculated in salts of our own choice."]}, "run_times": {"this_property": ["r²SCAN+rVV10 single point with electric field gradients (12 atoms, 108 k-points): 21 s on 4 vCPUs (Intel Xeon).", "r²SCAN+rVV10 single point (12 atoms, 108 k-points): 16 s on 16 vCPUs (Intel Xeon).", "Together these used 5.7 vCPU-minutes."]}}